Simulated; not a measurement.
{"reaction": "CoCl2(OH2) → CoCl2 + H2O", "what": "Loss of OH2 from aquadichlorocobalt as a neutral molecule, in the gas", "ligands": {"OH2": "aqua"}, "about": "Each species is calculated as one uncharged molecule in vacuum, in its lowest form found, whatever its form in a real solid, liquid or vapour. Molecules are chosen to fill series, and some have never been made.", "series": ["Loss of OH2 from MCl2(OH2) as a neutral molecule, in the gas", "Loss of L from CoCl2L as a neutral molecule, in the gas"], "method": {"program": "The DFT code, in Gaussian basis sets, with all electrons and scalar relativity (X2C).", "structures": "Shapes, conformers and spins were searched with the learned potential OrbMol-v2. The lowest few of each spin were then relaxed in PBE0-D3(BJ), which also gave the harmonic vibrations. That used x2c-TZVPPall on C and H, and the energies' basis on other atoms.", "energies": "Single points on those structures, each with a search for lower electronic states, in x2c-TZVPPall (quadruple zeta from K on) with added diffuse functions, and with no counterpoise correction. Open shells are unrestricted, and so is a singlet where that lowers it. Each species has the spin that is lowest in ωB97M-V, which is the main method. ωB97M(2) is a double hybrid. Its second-order term can fail badly for a partly filled d shell, above all in the first row.", "CCSD(T)": "On restricted Hartree–Fock orbitals, in x2c-TZVPPall, plus MP2's change on going to x2c-QZVPPall with added diffuse functions. Hf to Hg instead have cc-pwCVTZ-PP and cc-pwCVQZ-PP, with core potentials. The valence is correlated, with any shells just under it, and the rest is frozen. It isn't extrapolated to a complete basis.", "thermal_terms": "An ideal gas at 1 bar, of rigid rotors with PBE0-D3(BJ)'s unscaled harmonic vibrations. The entropy of modes under about 100 cm⁻¹ is damped by Grimme's formula. Only one conformer counts, so entropies and free energies of floppy molecules are rough. All the methods share these terms, and the spin–orbit shift.", "charges_and_bond_orders": "Intrinsic charges and spin populations come from the DFT code's own form of intrinsic atomic orbitals, and bond orders are Wiberg–Mayer indices in similar orbitals.", "spin_orbit_coupling": "Only degenerate radicals' first-order lowering is counted, from their PBE0 orbitals, or for a free atom from the DFT code's built-in PBE atom."}, "check_against_measurements": "On 25 measured binding enthalpies of neutral ligands (mostly CO on transition metals, and amines and ethers on group 13), ωB97M-V is off by a mean of 13 kJ/mol (12%), and misses the marks that were set beforehand. Its changes between like molecules are 52% off, and 23 of the 27 clear ones have the right sign. The other methods' mean errors are PBE0-D3(BJ) 14% (a miss), r²SCAN-D4 17% (a miss), ωB97M(2) 27% (a miss), CCSD(T) 9.9% on 18. CCSD(T)'s leaves out 2 cases with a free Cu atom or opposed spins, withheld by a rule made after this check showed that such values can be far off.", "check_of_the_search": "Of 139 random reactions that were searched again, with 2.5 times the effort and other random starts, 0 of 263 species and 2 of 32 saddles came out over 4 kJ/mol lower. The largest fall in a barrier was 41 kJ/mol (13%). The reaction enthalpies moved by a mean of 0.1 kJ/mol (0.04%). That leaves out 1 whose repeat hadn't ended.", "products_less_reactants": {"enthalpy_at_298_K_kJ_per_mol": {"ωB97M-V": 64.4, "PBE0-D3(BJ)": 64.8, "r²SCAN-D4": 63.5, "ωB97M(2)": 62.9, "CCSD(T)": 67.2}, "agreement": "The 5 values agree on its sign. They span 4 kJ/mol, or 7% of ωB97M-V's.", "its_parts_kJ_per_mol": {"ωB97M-V electronic energy": 75.3, "spin–orbit shift": -6.2, "PBE0-D3(BJ) zero-point energy": -8.5, "heating to 298 K": 3.9}, "PBE0-D3(BJ)_entropy_at_298_K_J_per_mol_K": 107, "ωB97M-V_Gibbs_energy_at_1_bar_kJ_per_mol": {"298 K": 32, "500 K": 10, "700 K": -12}, "D3(BJ)_dispersion's_part_of_PBE0's_value_kJ_per_mol": 4.6}, "the_broken_bond_in_PBE0-D3(BJ)": {"ligand": "OH2", "distances_Å": {"Co–O": 2.068}, "bond_order": 0.21, "relaxed_force_constant_N_per_m": 88, "ligand's_intrinsic_charge_e": 0.08, "ligand's_Bader_charge_e": 0.07, "electronic_energy_to_part_the_unrelaxed_fragments_kJ_per_mol": 87, "their_relaxation_afterwards_kJ_per_mol": {"the rest": -10, "the ligand": -1}}, "ceilings_on_the_rate": {"method": "A rough ceiling, as no path was searched: the equilibrium constant, times the rate at which the two products would rejoin if every collision of hard spheres 5 Å across did so, and at most kT/h. A barrier to rejoining, a change of spin or the need to line up makes the real rate lower, perhaps by powers of ten. It's the forward rate alone, in the high-pressure limit, so a small molecule at a reactor's pressure can be far slower, and a surface far faster. The rates aren't checked against measurements, and an error of 10 kJ/mol changes one 8-fold at 300 °C. The methods share their entropies, whose error can be tenfold too, and isn't in the spread.", "200 °C": {"log10_of_the_rate_per_s": {"ωB97M-V": 8.5, "PBE0-D3(BJ)": 8.5, "r²SCAN-D4": 8.6, "ωB97M(2)": 8.7, "CCSD(T)": 8.2}, "spread_across_methods_in_powers_of_ten": 0.5, "in_ωB97M-V": {"set_by": "the products' parting", "ΔH_kJ_per_mol": 64, "log10_of_the_prefactor_of_exp(−ΔH/RT)_per_s": 15.6}}, "300 °C": {"log10_of_the_rate_per_s": {"ωB97M-V": 9.8, "PBE0-D3(BJ)": 9.7, "r²SCAN-D4": 9.8, "ωB97M(2)": 9.9, "CCSD(T)": 9.5}, "spread_across_methods_in_powers_of_ten": 0.4, "in_ωB97M-V": {"set_by": "the products' parting", "ΔH_kJ_per_mol": 64, "log10_of_the_prefactor_of_exp(−ΔH/RT)_per_s": 15.6}}, "400 °C": {"log10_of_the_rate_per_s": {"ωB97M-V": 10.6, "PBE0-D3(BJ)": 10.6, "r²SCAN-D4": 10.7, "ωB97M(2)": 10.7, "CCSD(T)": 10.4}, "spread_across_methods_in_powers_of_ten": 0.3, "in_ωB97M-V": {"set_by": "the products' parting", "ΔH_kJ_per_mol": 63, "log10_of_the_prefactor_of_exp(−ΔH/RT)_per_s": 15.5}}}, "species": [{"species": "CoCl2(OH2)", "name": "aquadichlorocobalt", "formula": "H2Cl2CoO", "spin": "quartet", "⟨S²⟩_in_ωB97M-V": 3.759, "spins_tried": ["doublet", "quartet"], "starts_relaxed": {"by the learned potential": 46, "by DFT, until clearly higher": 11}, "in_PBE0-D3(BJ)": {"bonds_to_the_centre": [{"ligand": "Cl", "count": 1, "distances_Å": {"Co–Cl": 2.13}, "bond_order": 0.6, "relaxed_force_constant_N_per_m": 197, "ligand's_intrinsic_charge_e": -0.64}, {"ligand": "Cl", "count": 1, "distances_Å": {"Co–Cl": 2.148}, "bond_order": 0.55, "relaxed_force_constant_N_per_m": 197, "ligand's_intrinsic_charge_e": -0.66}, {"ligand": "OH2", "count": 1, "distances_Å": {"Co–O": 2.068}, "bond_order": 0.21, "relaxed_force_constant_N_per_m": 88, "ligand's_intrinsic_charge_e": 0.08}], "angles_degrees": {"Cl–Co–Cl": [159], "Cl–Co–O": [95, 105]}, "centre's_charge_e": {"intrinsic": 1.22, "Bader": 1.22}, "centre's_intrinsic_spin_population": 2.76, "dipole_moment_D": 4.57, "highest_filled_level_eV": -7.9, "orbital_gap_eV": 4.88, "zero_point_energy_kJ_per_mol": 71.4, "entropy_at_298_K_J_per_mol_K": 368, "strongest_harmonic_infrared_bands_[cm⁻¹,km/mol]": [[398, 205], [458, 111], [1602, 126], [3811, 48], [3923, 131]], "atoms_Å": "Co 0.000 0.000 0.000; Cl -1.790 -1.120 -0.281; Cl 1.734 0.792 0.990; O 0.081 1.302 -1.604; H 0.619 2.074 -1.398; H -0.743 1.597 -1.999"}}, {"species": "CoCl2", "name": "cobalt dichloride", "formula": "Cl2Co", "spin": "quartet", "⟨S²⟩_in_ωB97M-V": 3.762, "spins_tried": ["doublet", "quartet"], "starts_relaxed": {"by the learned potential": 14, "by DFT, until clearly higher": 7}, "in_PBE0-D3(BJ)": {"bonds_to_the_centre": [{"ligand": "Cl", "count": 2, "distances_Å": {"Co–Cl": 2.078}, "bond_order": 0.7, "relaxed_force_constant_N_per_m": 259, "ligand's_intrinsic_charge_e": -0.57}], "angles_degrees": {"Cl–Co–Cl": [180]}, "centre's_charge_e": {"intrinsic": 1.14, "Bader": 1.13}, "centre's_intrinsic_spin_population": 2.72, "dipole_moment_D": 0.0, "highest_filled_level_eV": -8.91, "orbital_gap_eV": 5.1, "zero_point_energy_kJ_per_mol": 6.2, "entropy_at_298_K_J_per_mol_K": 286, "strongest_harmonic_infrared_bands_[cm⁻¹,km/mol]": [[517, 136]], "atoms_Å": "Co 0.000 0.000 0.000; Cl 1.914 -0.269 0.765; Cl -1.914 0.269 -0.765"}}, {"species": "H2O", "name": "water", "formula": "H2O", "smiles": "O", "spin": "singlet"}], "run_times": ["search over shapes, conformers and spins, with the learned potential OrbMol-v2, 3 runs (3 to 6 atoms): 10 to 48 s each on 4 vCPUs (AMD EPYC).", "PBE0-D3(BJ) relaxations and vibrations, in the DFT code, 3 runs (3 to 6 atoms): 7 to 2,188 s each on 4 vCPUs (AMD EPYC).", "single points in four functionals, with PBE0's charges and bond orders, in the DFT code, 3 runs (3 to 6 atoms): 13 to 158 s each on 4 vCPUs (AMD EPYC).", "CCSD(T) in a triple-zeta basis, and MP2 in a quadruple-zeta one, in the DFT code (6 atoms): 7,466 s on 8 vCPUs (AMD EPYC).", "CCSD(T) in a triple-zeta basis, and MP2 in a quadruple-zeta one, in the DFT code, 2 runs (3 atoms): 3 to 91 s each on 4 vCPUs (AMD EPYC).", "PBE0-D3(BJ) single points of the two unrelaxed fragments, in the DFT code (3 atoms): 13 s on 4 vCPUs (AMD EPYC)."]}